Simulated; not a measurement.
{"material": "amorphous SiO₂/largely crystalline HfO₂ with an oxide layer of 75% Gd and 25% V", "family": "dipole layers between amorphous silica and largely crystalline hafnia", "design": {"dopant": "V", "codopant": "Gd", "share": 75}, "added_cations_1e14_per_cm2": {"Gd": 5.44, "V": 1.81}, "method": "Learned potentials made this structure. NEP89 quenched the two films, and PET-MAD relaxed them, and then, with every mass set to 25 u, melted the middle of the stack at 5000 K, held it at 3200 K for 4.5 ps, cooled it to 1400 K in 9 ps and then to 100 K, and relaxed it. r²SCAN in VASP at 420 eV (PAW, Γ point, dipole correction) then relaxed it for up to 12 steps, towards 0.12 eV/Å. Atoms tagged 0 stayed where the potentials put them, and those tagged 2 moved as one body. A threshold shift is the vacuum step of a blank, which is the same stack with a layer of HfO₂, less this stack's. The learned potential is poor for open 4f shells, so it melted Y in place of Gd, and only the DFT relaxation tells the two apart. There Gd is trivalent, with its 4f electrons held in the core, so their levels are left out of the gap. Our DFT code has no PAW file of Eu, Gd or Yb with 4f in the core, so VASP calculated these cells. The undoped ones are our DFT code's.", "check_against_measurements": "This method missed its check: for six elements, differences between mean shifts were 0.32 V off, where 0.25 was allowed and predicting no change gives 0.44. That supports a large change's direction, and not its size. The other quantities are unchecked. Measured with Gd alone, in other stacks: about −0.35 V from a cap of unknown dose, though +0.11 V without the gate's silicon overlayer (Caraveo-Frescas et al., Applied Physics Letters, 2012). No measured shift was compared for V.", "limits": "There is no silicon channel, gate metal or fixed charge, and the layer was put at the interface by hand. The potentials have no explicit long-range electrostatics. PET-MAD's energies favour large dipoles more than r²SCAN's do, so it probably exaggerates differences between layers. The slab's free faces can set its gap. The melt's height is fixed by an assumed volume for each oxide, which the added thickness mostly repeats.", "note": "This is one small glass. Its step scatters from glass to glass by 0.6 to 1.2 V, depending on the layer, so only the mean of many is a prediction. A state's shares are of its weight inside VASP's PAW spheres, and another division would give other shares.", "zero_of_the_shifts": "The blank only adds HfO₂ to HfO₂, which should shift nothing, yet its vacuum step lies 0.26 ± 0.05 V from that of the stack with no layer, for an unknown cause. So the zero of these shifts is unsure by about that much, and those from the blank were mostly more negative than the measured ones.", "threshold_shift_of_all_cells_V": {"mean": -0.349, "standard_error": 0.066, "cells": 128, "mean_from_the_stack_with_no_layer": -0.084}, "r2SCAN": {"vacuum_step_hafnia_less_silica_eV": -1.064, "slab_gap_eV": 2.161, "highest_filled_state_shares": {"O": 0.94, "Si": 0.0, "Hf": 0.06, "Gd": 0.0, "V": 0.0}, "lowest_empty_state_shares": {"O": 0.14, "Si": 0.0, "Hf": 0.03, "Gd": 0.03, "V": 0.8}, "threshold_shift_V": -1.322, "largest_force_left_eV_per_angstrom": 0.63, "dopants": {"Gd": {"effective_coordination_number": 5.65, "oxygen_bond_angstrom": 2.338, "share_of_its_oxygens_on_Si": 0.41, "share_of_its_oxygens_on_Hf": 0.62}, "V": {"effective_coordination_number": 4.11, "oxygen_bond_angstrom": 1.748, "share_of_its_oxygens_on_Si": 0.33, "share_of_its_oxygens_on_Hf": 0.56}}, "Si_O_Si_bridges": 41, "oxygens_on_one_Si": 14, "O_O_bonds": 0}, "structure_from_the_learned_potentials": {"cell_angstrom": [10.5, 10.5, 29.0], "elements": "O Si Si Si O O O Si O O O Si Si O Si O Si Si Si O Si O O Si O O O Si Si O O O O O Si O O Si O O Si O O O O Si O O Si O O O O Si O Si O O O Si Si O O Si O O O O O O O O Hf O O Hf O O O O Hf O O Hf Hf O Hf O O O Hf O Hf O O O O O Hf O Hf O O O Hf O O Hf O O Hf Hf O O Hf O O O O Hf Hf O O O O Hf O Hf O O Hf O O O Hf O O O Hf O Hf O O Hf O O Gd O V O Gd Gd O O O O O Gd O O O O Gd Gd O V", "tags": "1110001111100100011011100101100111000101100000110010101100000111001000012121221112122112221111122121211122121111212222112211112222121122222211211111111111111111111111", "positions_angstrom": [[5.821, 0.547, 15.019], [4.149, 4.125, 11.248], [6.523, 7.179, 9.051], [1.159, 3.825, 5.797], [6.919, 7.622, 5.812], [6.469, 1.469, 6.034], [10.315, 4.162, 9.739], [9.424, 3.397, 10.835], [8.515, 7.649, 14.767], [6.284, 9.366, 12.687], [7.545, 0.017, 10.782], [8.874, 3.632, 6.122], [10.361, 4.846, 8.297], [6.932, 5.97, 12.731], [3.841, 4.795, 5.6], [1.033, 4.197, 7.383], [7.846, 0.888, 6.711], [8.331, 0.962, 9.758], [3.186, 9.466, 9.954], [4.77, 3.497, 5.201], [7.02, 5.128, 11.339], [9.91, 0.722, 9.929], [10.475, 9.146, 14.947], [8.081, 8.376, 6.696], [1.217, 0.791, 8.033], [1.508, 3.081, 14.17], [1.856, 8.238, 7.214], [7.504, 10.406, 12.388], [0.597, 10.43, 9.222], [8.982, 2.022, 6.415], [10.392, 9.069, 8.666], [3.042, 3.01, 11.8], [5.825, 7.946, 10.318], [8.543, 4.506, 11.669], [2.26, 1.358, 6.931], [3.602, 4.779, 7.199], [3.718, 9.927, 8.424], [9.486, 8.503, 13.788], [2.317, 4.683, 5.008], [8.239, 2.528, 10.174], [6.592, 1.86, 14.406], [7.567, 8.204, 8.255], [1.594, 2.268, 5.782], [10.159, 4.002, 5.17], [4.715, 6.122, 5.279], [6.066, 3.047, 6.084], [3.806, 5.386, 12.192], [7.237, 1.371, 12.983], [0.318, 7.854, 7.69], [0.245, 6.421, 8.463], [1.798, 10.262, 10.272], [8.157, 9.908, 6.155], [1.764, 0.468, 15.085], [4.162, 3.597, 8.142], [10.474, 2.67, 11.846], [5.199, 8.668, 11.65], [7.372, 3.883, 5.56], [3.384, 2.216, 7.743], [7.768, 0.681, 8.297], [3.17, 9.232, 7.047], [5.41, 7.195, 6.288], [3.946, 4.091, 9.649], [7.141, 5.884, 9.892], [1.553, 9.443, 14.629], [5.585, 6.609, 7.804], [2.811, 0.039, 6.154], [4.324, 9.903, 11.037], [9.612, 7.793, 6.569], [8.996, 4.578, 7.445], [4.389, 8.449, 6.357], [5.712, 3.369, 7.656], [2.832, 7.914, 10.239], [4.277, 0.122, 23.563], [2.294, 4.701, 17.297], [5.75, 0.123, 22.178], [3.677, 1.056, 20.02], [2.985, 8.879, 23.936], [8.27, 7.121, 21.984], [7.709, 10.4, 17.727], [9.505, 1.356, 19.703], [0.588, 0.084, 19.478], [8.273, 3.622, 21.985], [9.748, 6.062, 19.787], [4.277, 3.622, 23.566], [6.861, 5.375, 22.47], [4.278, 6.398, 15.7], [2.3, 6.752, 16.567], [5.744, 7.123, 22.176], [0.178, 1.872, 23.986], [0.178, 8.873, 23.989], [5.958, 6.62, 17.026], [6.85, 5.443, 20.38], [6.231, 3.604, 19.414], [6.891, 1.919, 20.358], [0.557, 7.416, 17.577], [3.024, 0.123, 21.978], [5.425, 8.871, 23.991], [7.046, 8.814, 20.367], [9.529, 3.622, 23.567], [2.579, 0.187, 18.678], [1.611, 5.376, 22.464], [9.464, 9.129, 19.347], [2.516, 8.577, 15.655], [1.65, 1.743, 20.359], [1.614, 1.874, 22.463], [0.493, 7.125, 22.173], [8.01, 4.042, 18.639], [6.864, 1.872, 22.471], [5.136, 5.291, 18.401], [10.094, 3.506, 17.495], [0.858, 3.912, 15.988], [8.002, 7.024, 19.88], [5.749, 3.623, 22.179], [6.257, 2.573, 17.582], [1.614, 8.875, 22.462], [0.498, 0.124, 22.173], [0.176, 5.374, 23.989], [5.423, 5.374, 23.992], [2.006, 2.261, 16.894], [3.222, 4.816, 18.999], [9.527, 7.123, 23.566], [8.275, 0.116, 21.986], [5.284, 0.296, 19.067], [3.901, 0.294, 16.567], [1.638, 5.214, 20.221], [7.83, 0.103, 19.752], [3.022, 3.625, 21.982], [9.532, 0.12, 23.565], [8.236, 5.375, 23.94], [8.238, 1.875, 23.941], [0.991, 7.116, 19.526], [2.982, 5.378, 23.935], [5.726, 8.559, 16.49], [7.704, 7.215, 17.904], [6.863, 8.873, 22.469], [3.018, 7.132, 21.98], [0.497, 3.625, 22.174], [2.986, 1.875, 23.935], [4.274, 7.124, 23.564], [5.426, 1.872, 23.992], [8.108, 3.667, 16.629], [1.427, 8.89, 20.348], [8.236, 8.872, 23.942], [5.903, 0.622, 17.187], [2.866, 6.834, 18.591], [1.079, 5.022, 12.384], [9.299, 8.804, 17.078], [10.256, 7.432, 12.846], [1.455, 3.418, 12.534], [4.411, 7.826, 12.8], [9.076, 5.738, 13.71], [2.225, 7.161, 12.14], [7.782, 2.077, 15.491], [6.907, 5.262, 15.875], [0.521, 10.405, 17.44], [5.805, 4.025, 11.389], [1.184, 5.782, 15.263], [5.26, 5.235, 14.029], [5.685, 3.171, 14.216], [8.846, 9.753, 12.993], [2.038, 9.071, 13.182], [9.469, 4.235, 15.159], [9.866, 3.636, 19.759], [4.64, 9.139, 14.807], [4.158, 2.988, 19.505], [2.203, 0.643, 16.832]]}, "structure_after_r2SCAN": {"cell_angstrom": [10.5, 10.5, 29.0], "elements": "O Si Si Si O O O Si O O O Si Si O Si O Si Si Si O Si O O Si O O O Si Si O O O O O Si O O Si O O Si O O O O Si O O Si O O O O Si O Si O O O Si Si O O Si O O O O O O O O Hf O O Hf O O O O Hf O O Hf Hf O Hf O O O Hf O Hf O O O O O Hf O Hf O O O Hf O O Hf O O Hf Hf O O Hf O O O O Hf Hf O O O O Hf O Hf O O Hf O O O Hf O O O Hf O Hf O O Hf O O Gd O V O Gd Gd O O O O O Gd O O O O Gd Gd O V", "tags": "1110001111100100011011100101100111000101100000110010101100000111001000012121221112122112221111122121211122121111212222112211112222121122222211211111111111111111111111", "positions_angstrom": [[6.506, 0.977, 15.002], [4.21, 4.115, 11.211], [6.523, 7.203, 9.049], [1.159, 3.825, 5.797], [6.919, 7.622, 5.812], [6.469, 1.469, 6.034], [10.317, 4.18, 9.74], [9.404, 3.451, 10.844], [8.736, 8.024, 14.841], [6.374, 9.571, 12.699], [7.614, 0.028, 10.748], [8.874, 3.632, 6.122], [10.361, 4.846, 8.297], [6.865, 6.079, 12.657], [3.841, 4.795, 5.6], [1.033, 4.197, 7.383], [7.846, 0.888, 6.711], [8.371, 1.001, 9.728], [3.225, 9.465, 9.962], [4.77, 3.497, 5.201], [7.016, 5.172, 11.315], [9.946, 0.765, 9.906], [10.839, 9.436, 14.777], [8.081, 8.376, 6.696], [1.217, 0.791, 8.033], [1.506, 3.144, 14.112], [1.856, 8.238, 7.214], [7.631, 10.589, 12.349], [0.61, 10.426, 9.22], [8.982, 2.022, 6.415], [10.392, 9.069, 8.666], [3.138, 3.0, 11.818], [5.915, 8.012, 10.338], [8.538, 4.584, 11.662], [2.26, 1.358, 6.931], [3.602, 4.779, 7.199], [3.718, 9.927, 8.424], [9.71, 8.741, 13.758], [2.317, 4.683, 5.008], [8.256, 2.564, 10.141], [6.992, 2.327, 14.203], [7.567, 8.204, 8.255], [1.594, 2.268, 5.782], [10.159, 4.002, 5.17], [4.715, 6.122, 5.279], [6.066, 3.047, 6.084], [3.877, 5.433, 12.071], [7.422, 1.625, 12.775], [0.318, 7.854, 7.69], [0.245, 6.421, 8.463], [1.822, 10.242, 10.249], [8.157, 9.908, 6.155], [2.334, 0.664, 14.816], [4.162, 3.597, 8.142], [10.444, 2.72, 11.854], [5.301, 8.755, 11.659], [7.372, 3.883, 5.56], [3.384, 2.216, 7.743], [7.768, 0.681, 8.297], [3.17, 9.232, 7.047], [5.41, 7.195, 6.288], [3.921, 4.078, 9.635], [7.149, 5.906, 9.856], [1.928, 9.676, 14.349], [5.585, 6.609, 7.804], [2.811, 0.039, 6.154], [4.377, 9.941, 11.022], [9.612, 7.793, 6.569], [8.996, 4.578, 7.445], [4.389, 8.449, 6.357], [5.712, 3.369, 7.656], [2.931, 7.907, 10.242], [5.015, 0.604, 23.382], [2.833, 5.078, 17.32], [6.488, 0.605, 21.997], [4.358, 1.555, 19.843], [3.723, 9.361, 23.754], [9.008, 7.603, 21.803], [8.451, 10.838, 17.611], [10.257, 1.784, 19.552], [1.328, 0.536, 19.283], [9.011, 4.104, 21.804], [10.498, 6.54, 19.611], [5.016, 4.104, 23.385], [7.6, 5.857, 22.288], [5.029, 7.083, 15.693], [3.01, 7.097, 16.428], [6.483, 7.605, 21.995], [0.916, 2.354, 23.805], [0.916, 9.355, 23.807], [6.765, 7.062, 16.877], [7.58, 5.89, 20.198], [6.988, 4.003, 19.155], [7.626, 2.366, 20.18], [1.27, 7.735, 17.363], [3.762, 0.605, 21.796], [6.163, 9.353, 23.81], [7.801, 9.285, 20.2], [10.268, 4.104, 23.385], [3.242, 0.799, 18.446], [2.349, 5.859, 22.283], [10.238, 9.559, 19.205], [2.932, 8.787, 15.316], [2.339, 2.244, 20.191], [2.353, 2.356, 22.282], [1.232, 7.607, 21.992], [8.77, 4.504, 18.452], [7.603, 2.354, 22.29], [5.88, 5.697, 18.167], [10.814, 3.634, 17.301], [1.564, 4.253, 15.838], [8.741, 7.469, 19.752], [6.488, 4.105, 21.998], [7.106, 2.826, 17.404], [2.352, 9.357, 22.28], [1.237, 0.606, 21.991], [0.914, 5.856, 23.808], [6.161, 5.856, 23.811], [2.824, 2.643, 16.435], [3.962, 5.28, 18.891], [10.265, 7.605, 23.384], [9.014, 0.598, 21.804], [5.895, 0.706, 18.945], [4.486, 0.427, 16.354], [2.392, 5.731, 20.098], [8.614, 0.573, 19.631], [3.76, 4.107, 21.801], [10.27, 0.602, 23.384], [8.974, 5.857, 23.758], [8.976, 2.357, 23.759], [1.726, 7.582, 19.349], [3.72, 5.86, 23.754], [6.513, 9.151, 16.525], [8.433, 7.636, 17.79], [7.601, 9.355, 22.288], [3.756, 7.614, 21.798], [1.235, 4.107, 21.992], [3.724, 2.357, 23.753], [5.012, 7.606, 23.383], [6.164, 2.354, 23.81], [8.87, 4.0, 16.495], [2.208, 9.369, 20.147], [8.974, 9.354, 23.761], [6.57, 0.749, 17.084], [3.605, 7.263, 18.4], [1.218, 5.023, 12.236], [9.925, 9.187, 16.956], [10.321, 7.526, 12.881], [1.498, 3.412, 12.452], [4.577, 7.895, 12.832], [8.945, 5.955, 13.792], [2.3, 7.175, 12.174], [8.342, 2.919, 14.883], [7.609, 5.609, 15.77], [1.219, 10.8, 17.237], [5.855, 4.023, 11.296], [2.614, 5.836, 14.872], [5.098, 5.531, 13.961], [5.882, 3.492, 14.086], [8.982, 9.943, 12.958], [2.101, 9.234, 12.865], [10.236, 5.043, 15.283], [10.654, 4.059, 19.586], [5.179, 9.385, 14.825], [4.902, 3.448, 19.309], [2.833, 0.987, 16.542]]}, "run_times": ["melt and quench of 2 cells with the learned potential PET-MAD, 64 runs (166 atoms): 2,123 to 7,068 s each on 4 vCPUs (AMD EPYC, Intel Xeon).", "r²SCAN relaxation in VASP, 128 runs (166 atoms): 1,186 to 7,533 s each on 16 vCPUs (AMD EPYC, Intel Xeon).", "HSE06 single point in VASP, 4 runs (166 atoms): 1,596 to 2,105 s each on 16 vCPUs (AMD EPYC)."]}